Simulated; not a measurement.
{"formula": "Sr2LaPt9", "space_group": "R-3m", "property": "plasma frequency and Fermi velocity", "method": {"name": "r²SCAN", "program": "The DFT code and BoltzTraP2 26.3.1", "known_error": "In our tests on 28 metals, its plasma frequencies missed the measured ones by 13% in the median and were mostly too high, most of all in the magnets Fe and FeSn, at 1.7 and 2.6 times the measured."}, "notes": ["BoltzTraP2 interpolated the bands from 663 irreducible k-points. The sums over the Fermi surface are at 300 K, without spin–orbit coupling. The plasma frequency is Drude's, unscreened. All electrons are taken to have one mean free path λ, which isn't calculated. Correlations that make electrons heavier are left out."], "structure": {"cell": {"a": 5.458, "c": 26.864}, "sites": [["Sr", "6c", 0, 0, 0.142], ["La", "3a", 0, 0, 0], ["Pt", "3b", 0, 0, 0.5], ["Pt", "6c", 0, 0, 0.3324], ["Pt", "18h", 0.1659, 0.8341, 0.2505]], "relaxed_in": "r²SCAN", "starting_structure": "a calculated one from the Alexandria database"}, "values": {"plasma_frequency_eV": 3.31, "rms_fermi_velocity_1e5_m_per_s": 3.7, "resistivity_times_mean_free_path_1e-16_ohm_m2": 18.1, "lowest_plasma_frequency_eV": 2.63, "highest_plasma_frequency_eV": 3.6, "resistivity_times_mean_free_path_along_best_axis_1e-16_ohm_m2": 15.2, "resistivity_times_mean_free_path_along_worst_axis_1e-16_ohm_m2": 29.4}, "ground_state": {"method": "r²SCAN", "program": "dft", "energy_above_hull_meV_per_atom": 12, "magnetic_order": "none"}, "notes_on_the_results": {"notes": ["The plasma frequency is 3.60 eV in the ab plane and 2.63 along c, with a root mean square of 3.31. On their own k-mesh, these sums have 0.59 states per eV and atom at the Fermi level.", "The resistivity times λ is 15.2 × 10⁻¹⁶ Ω m² in the ab plane and 29.4 along c, with a harmonic mean of 18.1."]}, "run_times": {"this_property": ["r²SCAN single point with band energies (12 atoms, 196 k-points, bands at 48 k-points): 28 s on 4 vCPUs (Intel Xeon).", "r²SCAN single point with band energies, 6 runs (12 atoms, 196 k-points): from 12 s (bands at 98 k-points) to 39 s (bands at 320 k-points) on 16 vCPUs (AMD EPYC), summing to 2.9 min.", "BoltzTraP2, band interpolation and Boltzmann transport, 4 runs (12 atoms, 7 bands): from 4 s (48 irreducible k-points) to 6 s (663 irreducible k-points) on 4 vCPUs (AMD EPYC), summing to 19 s.", "Together these used 50 vCPU-minutes."]}}